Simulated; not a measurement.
{"property": "XPS core-level shifts at a defect", "host": "bulk 2H-WS₂", "formula": "WS2", "space_group": "P6_3/mmc", "defect": "a vacancy of S next to a vacancy of W", "symbol": "v_S–v_W(0)", "charge": 0, "series": ["Core-level shifts of the host's atoms around native defects in bulk 2H-WS₂"], "method": "Every value is calculated by DFT, and not measured, in the plane-wave PAW program VASP 6.6.1. The cell has 120 sites, on the measured lattice (Schutte et al., Journal of Solid State Chemistry, 1987, doi:10.1016/0022-4596(87)90057-0), with one mean-value k-point, a cutoff of 320 eV and the PAW files S_GW and W_sv. The start is the lowest state of this charge in an earlier search of many sites, shapes and spins, in r²SCAN and HSE06. Its relaxation is in the meta-GGA r²SCAN, as a closed shell. That state's bonds, charges and core levels are used to choose at most three atoms, within 5.5 Å of the defect. On that structure, r²SCAN, the screened hybrid HSE06 and the GGA PBEsol give each one's binding energy as the difference of two total energies (ΔSCF), without and with a whole core hole. Its electron leaves the cell, the valence electrons relax, and the atoms and the other core electrons are held. The hole has no spin, and there is no spin–orbit coupling. Such an energy holds a constant of the PAW file, so only its shift is given, from a reference in the same supercell. Our own code aligns each cell with the perfect one by its far atoms' core levels, and takes out the potential of a charged defect's images, as Kumagai and Oba's point charges (Phys. Rev. B 89, 195205) in the crystal's calculated static permittivity. Bader charges are from critic2, with the smooth valence density summed in the whole density's basins, so they can differ from all-electron ones. The warm-ups start from neutral atoms' density, which in a charged cell draws a harmless warning from VASP's mixer (BRMIX).", "definitions": "A positive shift is to a higher binding energy. It's that between two peaks of one sample, with one Fermi level, in the limit of few defects. A defect that moves the Fermi level also moves all the peaks together, which isn't counted. A charged defect's own potential is counted, with no screening by free carriers or by a nearby defect of the other sign. The initial-state part is from the Kohn–Sham core level in the ground state, and the screening part is the rest, which is negative where the electrons screen the hole better than at the reference. The final state is the one that an SCF with a closed shell reached, and there are no satellites, widths or intensities. Few atoms lie beside a dilute defect, so a shift doesn't show that its peak could be seen. A small v is a vacancy.", "lab_check": "This method missed its lab check, whose mark was a mean miss of 25%. On 36 shifts of a host's atom with one or two known bonds changed, r²SCAN's mean miss was 0.63 eV, or 56% of the measured shifts' mean size (59% in HSE06 and 52% in PBEsol). Of the 34 that were measured at 0.3 eV or more, it gave 33 the right sign and 1 almost no shift, but it gave the smaller shift of Si–H in silicon the wrong sign. All are lines of O, C, Si, Ge or As, so no metal's line was checked, and none was measured at a lone defect in a bulk crystal. They are of the same bond at a surface, at an interface or in a film, where its strain, screening and charge differ. Our shift was too large in 13 of the 14 where our defect was charged (mostly O–H), and too small in 15 of the 22 where it was neutral. On 6 shifts between two forms of a guest, mostly in heavily doped or implanted samples, r²SCAN's mean miss was 2.55 eV (89%), with every sign right. Most of that miss is from two shifts in SiO₂ between forms of opposite charge, which it made about 2.5 times too large.", "known_error": "In our tests in r²SCAN, a cell about twice as large moved 35 shifts at 16 charged defects by a mean 0.02 eV (1.5% of their mean size) and at most 0.08, and 12 shifts at 6 neutral ones by a mean 0.04 eV (6%) and at most 0.15, at a deep defect in silicon. A cutoff of 600 eV with harder PAW files for the light elements moved 20 shifts by a mean 0.01 eV (0.7%). Like atoms' core levels in the perfect cells differ by up to 0.04 eV, and mostly by under 0.01, so a shift of under 0.1 eV means little. Searching 61 defects again, with three times the random moves, found a lower state at 7 of their 183 stable charges (4%).", "notes": ["In our tests on a few gas molecules, the frozen core of this PAW file for S made S 2p shifts about 6% larger than all-electron ΔSCF's in PySCF."], "lines": [{"line": "W 4f", "atom": "W2", "which": "the W whose bonds the defect changes most, or one of several such, which is on or near a site of its own, 2.3 Å from the nearest part of the defect", "neighbours_in_r²SCAN": "5 S at 2.28 to 2.42 Å", "Bader_charge_in_r²SCAN_e": 1.34, "against": "the line of W in the perfect crystal", "note": "With the hole the lowest empty level lies only 0.17 eV in r²SCAN and 0.14 eV in PBEsol above the highest filled one, at this k-point. So some charge may have fallen towards that hole, or another final state may lie close by, and this shift is less sure.", "shift_eV": {"r²SCAN": 0.09, "HSE06": 0.14, "PBEsol": 0.05}, "agreement_between_methods": "The three methods don't settle the sign, as at least one is within 0.1 eV of zero. They span 0.09 eV.", "parts_in_r²SCAN_eV": {"initial_state": 0.24, "screening": -0.15}, "alignment_and_images_included_in_r²SCAN_eV": -0.23, "reference_sites_in_r²SCAN": [{"neighbours": "6 S at 2.40 Å", "Bader_charge_e": 1.36}]}, {"line": "S 2p", "atom": "S7", "which": "the S whose bonds the defect changes most, or one of several such, which is on or near a site of its own, 2.5 Å from the nearest part of the defect", "neighbours_in_r²SCAN": "2 W at 2.35 to 2.37 Å and 1 S at 3.04 Å", "Bader_charge_in_r²SCAN_e": -0.61, "against": "the line of S in the perfect crystal", "shift_eV": {"r²SCAN": -1.19, "HSE06": -1.22, "PBEsol": -1.14}, "agreement_between_methods": "The three methods agree on the sign. They span 0.08 eV, or 7% of their mean size.", "parts_in_r²SCAN_eV": {"initial_state": -0.89, "screening": -0.3}, "alignment_and_images_included_in_r²SCAN_eV": -0.23, "reference_sites_in_r²SCAN": [{"neighbours": "3 W at 2.40 Å", "Bader_charge_e": -0.68}]}, {"line": "S 2p", "atom": "S12", "which": "of the S at and around the defect, the one with the largest positive initial-state shift, which is on or near a site of its own, 3.1 Å from the nearest part of the defect", "neighbours_in_r²SCAN": "3 W at 2.35 to 2.43 Å", "Bader_charge_in_r²SCAN_e": -0.67, "against": "the line of S in the perfect crystal", "shift_eV": {"r²SCAN": 0.24, "HSE06": 0.26, "PBEsol": 0.21}, "agreement_between_methods": "The three methods agree on the sign. They span 0.05 eV, or 21% of their mean size.", "parts_in_r²SCAN_eV": {"initial_state": 0.29, "screening": -0.05}, "alignment_and_images_included_in_r²SCAN_eV": -0.23, "reference_sites_in_r²SCAN": [{"neighbours": "3 W at 2.40 Å", "Bader_charge_e": -0.68}]}], "structure_in_r²SCAN": {"shape": "One S lies between the sites, with 2 W at 2.28 Å. A 6-fold site of W is empty, 1.06 Å from the S. A 3-fold site of S is empty, 1.74 Å from the S. A 3-fold site of S is empty, 1.74 Å from the S.", "largest_force_eV_per_Å": 0.03, "triplet_above_the_closed_shell_at_this_structure_and_k_point_eV": 0.51, "nearest_and_most_shifted_atoms": {"columns": "atom, x, y and z (Å from the defect's middle), Bader charge (e), and initial-state shift (eV; S 2p and W 4f) from its own site in the perfect crystal, or for one of the defect's own atoms from its reference", "rows": ["S1 0.099 -0.058 0.000 -0.62 +0.28", "W2 -0.656 2.095 -0.001 +1.34 +0.24", "W3 -2.147 -0.476 0.001 +1.33 +0.23", "S4 1.021 -2.484 -1.559 -0.61 -0.85", "S5 1.021 -2.485 1.560 -0.61 -0.86", "S6 2.666 0.374 1.559 -0.61 -0.88", "S7 2.667 0.375 -1.560 -0.61 -0.89", "S8 -2.062 -2.331 1.541 -0.69 +0.09", "S9 -2.062 -2.332 -1.539 -0.69 +0.09", "S10 0.990 2.970 -1.538 -0.69 +0.08", "S11 0.990 2.971 1.537 -0.69 +0.08", "S12 -2.116 3.011 -1.595 -0.67 +0.29", "S13 -2.115 3.012 1.595 -0.67 +0.29", "S14 -3.684 0.318 1.595 -0.67 +0.28", "S15 -3.684 0.318 -1.594 -0.67 +0.28", "W16 2.532 -3.379 -0.001 +1.48 +0.18"]}, "primitive_cell_Å": ["3.1530 0.0000 0.0000", "-1.5765 2.7306 0.0000", "0.0000 0.0000 12.3230"], "supercell_matrix": [[0, -4, 0], [1, 0, 1], [-5, -3, 0]], "nearest_image_Å": 12.6}, "run_times": ["r²SCAN relaxation in VASP, with core levels and a triplet's single point (118 atoms): 604 s on 16 vCPUs (AMD EPYC).", "r²SCAN relaxation of the perfect cell in VASP, with core levels (120 atoms): 368 s on 16 vCPUs (AMD EPYC).", "r²SCAN single point in VASP, and its Bader charges in critic2, 2 runs (118 to 120 atoms): 146 to 250 s each on 16 vCPUs (AMD EPYC).", "r²SCAN single points without a core hole and with each, in VASP, from a semilocal warm-up, 3 runs (118 to 120 atoms): 343 to 639 s each on 16 vCPUs (AMD EPYC, Intel Xeon).", "HSE06 single point without a core hole, in VASP, from a semilocal warm-up, 2 runs (118 to 120 atoms): 841 to 857 s each on 16 vCPUs (AMD EPYC).", "HSE06 single point with a core hole, in VASP, from a semilocal warm-up, 5 runs (118 to 120 atoms): 719 to 1,111 s each on 16 vCPUs (AMD EPYC, Intel Xeon).", "PBEsol single points without a core hole and with each, in VASP, from a semilocal warm-up, 3 runs (118 to 120 atoms): 160 to 548 s each on 16 vCPUs (AMD EPYC, Intel Xeon).", "PBEsol single point without a core hole, in VASP, from a semilocal warm-up (120 atoms): 90 s on 16 vCPUs (Intel Xeon)."]}